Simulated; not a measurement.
{"formula": "BiVO4", "space_group": "I4_1/a", "property": "band gap", "method": {"name": "HSE06, without phonons or spin–orbit coupling, but for the values that name the coupling", "program": "dft", "known_error": "In our tests on 25 oxides of early transition metals to which it gave 2 to 4 eV, HSE06 missed the measured gap, mostly an edge of absorption, by 0.4 eV on average, and was usually too wide."}, "notes": ["HSE06's band edges were sought on its k-mesh, at points where the ground state's bands lie at or near their edges, and where its own levels pointed to a narrower gap. So a place that symmetry doesn't fix is usually taken from those bands, and is only rough.", "The change that spin–orbit coupling makes to the gap is from HSE06 made self-consistent with it.", "Coordinates of k are in the reciprocal axes of the conventional cell."], "structure": {"origin_choice": 2, "cell": {"a": 5.121, "c": 11.621}, "sites": [["Bi", "4a", 0, 0.25, 0.125], ["V", "4b", 0, 0.25, 0.625], ["O", "16f", 0.1391, 0.0011, 0.7037]], "relaxed_in": "r²SCAN", "starting_structure": "a measured one from the Crystallography Open Database"}, "values": {"band_gap_eV": 3.29, "gap_type": "indirect", "valence_top_at": "near k = (0.35, 0.34, 0)", "conduction_bottom_at": "near k = (0.5, 0.09, 0)", "least_direct_gap_eV": 3.37, "least_direct_gap_at": "near k = (0.46, 0.11, 0)", "band_gap_with_spin_orbit_eV": 3.09, "least_direct_gap_with_spin_orbit_eV": 3.18}, "ground_state": {"method": "r²SCAN", "program": "dft", "energy_above_hull_meV_per_atom": 0, "band_gap_eV": 2.42, "band_gap_with_spin_orbit_eV": 2.28, "magnetic_order": "none"}, "notes_on_the_results": {"notes": ["The remaining notes are on the crystal's structure and ground state.", "The crystal's relaxation began in space group C2/c with 12 atoms in the primitive cell, and ended within 0.03 Å of the higher symmetry of space group I4_1/a."]}, "run_times": {"this_property": ["HSE06 single point with band energies, 2 runs (12 atoms): 47 s (36 k-points, bands at 5 k-points) and 76 s (75 k-points, bands at 7 k-points) on 16 vCPUs (AMD EPYC).", "HSE06+SOC single point with band energies (12 atoms, 36 k-points, bands at 5 k-points): 3.2 min on 16 vCPUs (AMD EPYC).", "Together these used 83 vCPU-minutes."]}}